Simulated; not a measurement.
{"material": "Ir(111) on KCl(001) (rock salt structure)", "family": "metal films on oxides and halides", "design": {"metal": "Ir(111)", "substrate": "KCl(001)"}, "interface": "Ir(111) on KCl(001) (rock salt structure)", "metal_structure": "fcc", "model": "A clean film on a clean face, at 0 K. It is strained to a common cell with at least six of its atoms to a layer, and never to a smaller one or a multiple of that, even where the two lattices match, so it usually meets the face at many different sites. The work of adhesion is the work to part them, or twice the metal's surface energy if that is less. The contact angle follows from it by the Young–Dupré equation.", "method": "r²SCAN+rVV10 with PAW at 450 eV, in the DFT code. The learned potential PET-MAD searched for the face's reconstruction and the film's placing, and DFT relaxed the lowest that it found, with the ceramic's lower half held and the film's outer layers rigid. There is no dipole correction. Each material's crystal and surface energy, and an insulator's band edges, were calculated once beforehand, and aren't among this design's timed runs.", "check_against_measurements": {"summary": "The work of adhesion was compared with published wetting, mostly read at second hand (Harding 1970, Ogino 1973, Li 1992, Gladkikh 2015, and others). Nearly all is of liquid drops, whose works were divided by 0.78, the median ratio of the liquids' measured tensions to the calculated surface energies. On 46 pairs, changes were 0.73 J/m² off, against 0.84 for predicting none, but changes of substrate alone were no better than predicting none, and Fe, Co and Ni on silica came out about 1 J/m² too low. So the least change is supported only for a change of metal. A single contact angle, fitted to all pairs, does better, at 0.60. Pairs that reacted in the laboratory were left out, though some are allowed here, such as Ti on MgO. The angle was not scored, and the height and the barrier are unchecked. Three pairs that were found later, on Y₂O₃ and BaTiO₃, were missed by 0.4 to 0.6 J/m², and leave those figures nearly as they are. Only 16 of the listed crystals were compared, so the rest are unchecked, as are films of Sb, Bi and compounds.", "properties": {"work of adhesion": {"bar": "missed, with an error in a change of 0.73 J/m² where at most 0.45 was allowed, and 73% of signs right where 80% were needed", "least_change_taken_as_resolved": "0.8 J/m²"}}, "failed": {"a work of adhesion's change between two substrates": "an error in a change of 0.68 J/m², against a bar of 0.45 and 0.60 for predicting no change"}}, "work_of_adhesion_J_per_m2": 0.46, "work_to_part_J_per_m2": 0.46, "work_to_part_before_sides_relax_J_per_m2": 0.52, "work_to_part_by_PET_MAD_J_per_m2": 0.26, "given_back_as_sides_relax_J_per_m2": {"film": 0.02, "ceramic": 0.04}, "contact_angle_degrees": 147, "metal_surface_energy_J_per_m2": 2.91, "ceramic_surface_energy_mean_of_both_faces_J_per_m2": 0.21, "first_layer_above_highest_ceramic_atom_angstrom": 2.6, "first_layer_to_nearest_ceramic_atom": {"Ir–K": {"least_angstrom": 3.37, "mean_angstrom": 3.77, "film_atoms": 15, "film_atoms_near_the_least": 7, "near_means_within_angstrom": 0.35}, "Ir–Cl": {"least_angstrom": 2.5, "mean_angstrom": 3.65, "film_atoms": 15, "film_atoms_near_the_least": 1, "near_means_within_angstrom": 0.35}}, "in_the_top_angstrom_of_a_cell_of_the_bare_face": "1 Cl and 1 K", "area_angstrom2": 97.2, "film_principal_strains": [0.0285, -0.0104], "angle_as_laid_between_film_shortest_in_plane_bond_and_face_shortest_repeat_degrees": 12.5, "k_mesh": [3, 3, 1], "electron_barrier_with_HSE06_edges_eV": 3.69, "ceramic_HSE06_gap_on_its_mesh_eV": 6.6, "barrier_range_over_the_middle_atoms_eV": 0.52, "barrier_definition": "The bulk's HSE06 conduction edge, lined up on the electrostatic potential at the slab's middle atoms, less the slab's r²SCAN+rVV10 Fermi level. The range is the span of those atoms' line-ups. That span is between single sites of a thin, relaxed slab, and isn't the mean's error. In 173 test designs the innermost atoms alone moved the mean by at most about 0.25 eV.", "bulk_HSE06_and_r2SCAN_edges_seconds_on_16_CPUs": 6, "structure_relaxed_by_PET_MAD": {"cell_angstrom": [[4.409, 8.818, 0.0], [-8.818, 4.409, 0.0], [0.0, 0.0, 27.202]], "elements": ["K", "K", "K", "K", "K", "Cl", "Cl", "Cl", "Cl", "Cl", "K", "K", "K", "K", "K", "Cl", "Cl", "Cl", "Cl", "Cl", "K", "K", "K", "K", "K", "Cl", "Cl", "Cl", "Cl", "Cl", "Ir", "Ir", "Ir", "Ir", "Ir", "Ir", "Ir", "Ir", "Ir", "Ir", "Ir", "Ir", "Ir", "Ir", "Ir", "Ir", "Ir", "Ir", "Ir", "Ir", "Ir", "Ir", "Ir", "Ir", "Ir", "Ir", "Ir", "Ir", "Ir", "Ir", "Ir", "Ir", "Ir", "Ir", "Ir", "Ir", "Ir", "Ir", "Ir", "Ir", "Ir", "Ir", "Ir", "Ir", "Ir", "Ir", "Ir", "Ir", "Ir", "Ir", "Ir", "Ir", "Ir", "Ir", "Ir", "Ir", "Ir", "Ir", "Ir", "Ir"], "positions_angstrom": [[-2.203, 6.613, 5.518], [-2.203, 11.022, 5.518], [-6.612, 6.613, 5.518], [2.206, 6.613, 5.518], [-2.203, 2.204, 5.518], [-4.409, 4.409, 5.5], [-4.409, 8.818, 5.5], [-8.818, 4.409, 5.5], [0.0, 4.409, 5.5], [0.0, 8.818, 5.5], [-4.409, 4.409, 8.635], [-4.409, 8.818, 8.635], [0.0, 0.0, 8.635], [0.0, 4.409, 8.635], [0.0, 8.818, 8.635], [-2.204, 6.613, 8.635], [-2.204, 11.022, 8.635], [-6.613, 6.613, 8.635], [2.204, 6.613, 8.635], [-2.204, 2.204, 8.635], [-2.177, 6.606, 11.845], [-2.117, 10.955, 11.869], [-6.523, 6.693, 11.872], [2.173, 6.54, 11.874], [-2.251, 2.251, 11.862], [-4.425, 4.411, 11.761], [-4.36, 8.864, 11.693], [0.05, 0.033, 12.515], [-0.003, 4.355, 11.716], [0.063, 8.803, 11.72], [3.031, 13.338, 15.145], [2.449, 10.701, 15.175], [6.252, 16.858, 15.156], [5.682, 14.214, 15.15], [0.975, 15.098, 15.161], [0.39, 12.446, 15.129], [-0.198, 9.801, 15.136], [3.634, 15.979, 15.157], [-1.075, 16.862, 15.148], [-1.65, 14.216, 15.159], [-2.237, 11.568, 15.175], [1.568, 17.738, 15.146], [5.09, 11.582, 15.152], [-4.312, 13.321, 15.017], [-0.493, 19.488, 15.156], [4.122, 14.493, 17.33], [3.536, 11.848, 17.335], [2.961, 9.198, 17.312], [6.765, 15.374, 17.323], [2.064, 16.254, 17.327], [1.482, 13.608, 17.32], [0.881, 10.968, 17.313], [4.714, 17.14, 17.335], [0.012, 18.022, 17.335], [-0.585, 15.375, 17.332], [-1.167, 12.73, 17.336], [2.652, 18.896, 17.324], [-2.634, 17.134, 17.326], [-3.239, 14.483, 17.295], [-3.819, 11.857, 17.309], [5.205, 15.65, 19.488], [4.617, 13.005, 19.488], [4.029, 10.36, 19.488], [3.441, 7.714, 19.488], [3.147, 17.414, 19.488], [2.559, 14.768, 19.488], [1.971, 12.123, 19.488], [1.384, 9.478, 19.488], [1.09, 19.177, 19.488], [0.502, 16.532, 19.488], [-0.086, 13.887, 19.488], [-0.674, 11.241, 19.488], [-1.556, 18.296, 19.488], [-2.144, 15.65, 19.488], [-2.731, 13.005, 19.488], [3.049, 13.299, 21.702], [2.461, 10.653, 21.702], [6.282, 16.826, 21.702], [5.694, 14.18, 21.702], [0.992, 15.062, 21.702], [0.404, 12.417, 21.702], [-0.184, 9.772, 21.702], [3.637, 15.944, 21.702], [-1.066, 16.826, 21.702], [-1.654, 14.18, 21.702], [-2.242, 11.535, 21.702], [1.58, 17.708, 21.702], [5.107, 11.535, 21.702], [-4.299, 13.299, 21.702], [-0.478, 19.471, 21.702]]}, "structure_relaxed_by_DFT": {"cell_angstrom": [[4.409, 8.818, 0.0], [-8.818, 4.409, 0.0], [0.0, 0.0, 27.202]], "elements": ["K", "K", "K", "K", "K", "Cl", "Cl", "Cl", "Cl", "Cl", "K", "K", "K", "K", "K", "Cl", "Cl", "Cl", "Cl", "Cl", "K", "K", "K", "K", "K", "Cl", "Cl", "Cl", "Cl", "Cl", "Ir", "Ir", "Ir", "Ir", "Ir", "Ir", "Ir", "Ir", "Ir", "Ir", "Ir", "Ir", "Ir", "Ir", "Ir", "Ir", "Ir", "Ir", "Ir", "Ir", "Ir", "Ir", "Ir", "Ir", "Ir", "Ir", "Ir", "Ir", "Ir", "Ir", "Ir", "Ir", "Ir", "Ir", "Ir", "Ir", "Ir", "Ir", "Ir", "Ir", "Ir", "Ir", "Ir", "Ir", "Ir", "Ir", "Ir", "Ir", "Ir", "Ir", "Ir", "Ir", "Ir", "Ir", "Ir", "Ir", "Ir", "Ir", "Ir", "Ir"], "positions_angstrom": [[-2.203, 6.613, 5.518], [-2.203, 11.022, 5.518], [-6.612, 6.613, 5.518], [2.206, 6.613, 5.518], [-2.203, 2.204, 5.518], [-4.409, 4.409, 5.5], [-4.409, 8.818, 5.5], [-8.818, 4.409, 5.5], [0.0, 4.409, 5.5], [0.0, 8.818, 5.5], [-4.409, 4.409, 8.635], [-4.409, 8.818, 8.635], [0.0, 0.0, 8.635], [0.0, 4.409, 8.635], [0.0, 8.818, 8.635], [-2.204, 6.613, 8.635], [-2.204, 11.022, 8.635], [-6.613, 6.613, 8.635], [2.204, 6.613, 8.635], [-2.204, 2.204, 8.635], [-2.191, 6.624, 11.776], [-2.134, 10.976, 11.795], [-6.538, 6.692, 11.797], [2.161, 6.562, 11.801], [-2.245, 2.265, 11.793], [-4.43, 4.412, 11.762], [-4.377, 8.877, 11.716], [0.047, 0.043, 12.51], [-0.013, 4.372, 11.715], [0.057, 8.829, 11.748], [3.039, 13.336, 15.106], [2.438, 10.7, 15.127], [6.253, 16.854, 15.119], [5.676, 14.211, 15.111], [0.967, 15.099, 15.116], [0.386, 12.455, 15.09], [-0.201, 9.798, 15.093], [3.626, 15.979, 15.117], [-1.074, 16.861, 15.109], [-1.649, 14.216, 15.117], [-2.238, 11.564, 15.126], [1.564, 17.739, 15.106], [5.086, 11.59, 15.114], [-4.314, 13.327, 15.006], [-0.504, 19.486, 15.117], [4.117, 14.489, 17.279], [3.532, 11.842, 17.28], [2.956, 9.198, 17.255], [6.769, 15.374, 17.271], [2.062, 16.252, 17.274], [1.475, 13.603, 17.271], [0.879, 10.962, 17.266], [4.707, 17.134, 17.284], [0.005, 18.018, 17.284], [-0.586, 15.37, 17.279], [-1.175, 12.726, 17.28], [2.65, 18.896, 17.27], [-2.639, 17.13, 17.276], [-3.242, 14.481, 17.246], [-3.822, 11.852, 17.254], [5.203, 15.646, 19.435], [4.615, 13.0, 19.435], [4.027, 10.355, 19.435], [3.439, 7.71, 19.435], [3.145, 17.409, 19.435], [2.558, 14.764, 19.435], [1.97, 12.119, 19.435], [1.382, 9.473, 19.435], [1.088, 19.173, 19.435], [0.5, 16.528, 19.435], [-0.088, 13.882, 19.435], [-0.676, 11.237, 19.435], [-1.557, 18.291, 19.435], [-2.145, 15.646, 19.435], [-2.733, 13.0, 19.435], [3.048, 13.294, 21.649], [2.46, 10.649, 21.649], [6.281, 16.822, 21.649], [5.693, 14.176, 21.649], [0.99, 15.058, 21.649], [0.402, 12.412, 21.649], [-0.186, 9.767, 21.649], [3.635, 15.94, 21.649], [-1.068, 16.822, 21.649], [-1.655, 14.176, 21.649], [-2.243, 11.531, 21.649], [1.578, 17.703, 21.649], [5.105, 11.531, 21.649], [-4.301, 13.294, 21.649], [-0.48, 19.467, 21.649]]}, "notes_on_the_results": {"warnings": ["The ceramic's top, from which the height is taken, is at its highest Cl, and 0.75 Å above the bare face's. Of the atoms in its outer 1 Å, 1 of 5 Cl has risen by 0.75 Å. The rest have kept their heights within 0.1 Å."]}, "run_times": ["search of a film's placings with PET-MAD (90 atoms): 62 s on 16 vCPUs (AMD EPYC).", "r²SCAN+rVV10 relaxation of a slab, 5 runs (30 to 90 atoms): 17 to 300 s each on 16 vCPUs (AMD EPYC, Intel Xeon).", "r²SCAN+rVV10 levels of a slab (90 atoms): 58 s on 16 vCPUs (AMD EPYC)."]}